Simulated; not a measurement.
{"formula": "Sr2InRuO6", "space_group": "C2/m", "property": "magnetic ground state among collinear orders", "method": {"name": "r²SCAN", "program": "dft", "known_error": "On insulators without a U in our tests, it told rightly whether a magnet has a net moment or is an antiferromagnet in 124 of 135, missed measured ordered moments by 0.4 μB on average, and gave an order to 9 of 22 that really have none. Its competing phases and elements may have used any of our builds. Put on one zero, their energies agreed within 0.13 meV per atom in nine of ten, but about one magnetic run in fifty ended in another state."}, "notes": ["The moments are spins alone, and a site's is that within a sphere whose radius is about 0.4 of its atom's shortest bond. That holds only a third to three quarters of a 4d or 5d ion's spin.", "A label such as O1 counts that element's sites, in the structure's order."], "caution": "Some of these results are doubtful; see the notes after them.", "structure": {"cell": {"a": 9.804, "b": 5.669, "c": 5.749, "beta": 125.32}, "sites": [["Sr", "4i", 0.2485, 0, 0.7411], ["In", "2a", 0, 0, 0], ["Ru", "2d", 0, 0.5, 0.5], ["O", "4i", 0.2624, 0, 0.1879], ["O", "8j", 0.0411, 0.2593, 0.3043]], "relaxed_in": "r²SCAN", "starting_structure": "a calculated one, made by putting other elements into a structure from the Materials Project or the Crystallography Open Database and relaxing it with the learned potential PET-OMat"}, "values": {"magnetic_order": "antiferromagnetic", "kind_of_order_is_decided_in_this_method": true, "net_moment_μB_per_formula_unit": 0.0, "site_moments_μB": {"Ru": [1.59, -1.59], "O1": [0.12, -0.12], "O2": [0.11, -0.11]}, "list_of_orders": [{"order": "the ground state's order (spins opposed in 2/3 of the Ru–Ru pairs at 5.66 Å, half at 5.70 Å and all at 5.75 Å)", "energy_meV_per_magnetic_atom": -20}, {"order": "spins opposed in 2/3 of the Ru–Ru pairs at 5.66 Å, half at 5.70 Å and none at 5.75 Å", "energy_meV_per_magnetic_atom": -16.1}, {"order": "spins opposed in none of the Ru–Ru pairs at 5.66 Å, all at 5.70 Å and all at 5.75 Å", "energy_meV_per_magnetic_atom": -12.9}, {"order": "spins opposed in 2/3 of the Ru–Ru pairs at 5.66 Å, all at 5.70 Å and none at 5.75 Å", "energy_meV_per_magnetic_atom": -11.3}, {"order": "parallel spins", "energy_meV_per_magnetic_atom": 0}]}, "ground_state": {"method": "r²SCAN", "program": "dft", "energy_above_hull_meV_per_atom": 0}, "notes_on_the_results": {"notes": ["By their coarse meshes of k-points, the list's energies can be several meV off.", "Spins are opposed in 2/3 of the Ru–Ru pairs at 5.66 Å and in half at 5.70 Å. The spins form alternating (1 1 −1) layers, 4.0 Å apart.", "This is the lowest state found from seven collinear starts. The list's distances and energies, per Ru, are from rougher runs with fewer k-points, on the structure relaxed from parallel spins. With the full k-points, and relaxed only where that promised a gain, this state lies 19.5 meV per Ru below parallel spins. Relaxing this order promised next to no gain, so its structure is the one to which the parallel start relaxed. The list leaves out further states, from −7.8 up.", "Without a U, the gap in r²SCAN of a compound with moments on an open d shell can be several times too narrow.", "The ground state leaves out spin–orbit coupling, which is strong on Ru, and can change or remove the moments, and with them the order and any gap."]}}